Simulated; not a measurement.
{"formula": "MoTe2", "space_group": "Pmn2_1", "property": "orbital make-up of the electronic states", "method": {"name": "r²SCAN+rVV10, with Löwdin's projections of the states", "program": "our DFT code", "known_error": "In our tests on 61 crystals, our DFT code and VASP agreed within 0.05 eV on a centre and 1 point on a share nine times in ten, but another choice of orbitals often changes a share by 10 to 60% of itself, and typically moves a centre by 0.1 eV, or by 0.3 for an early metal's d and 0.7 for a metal's p."}, "notes": ["Our DFT code projects the states on free atoms' orbitals, made orthogonal by Löwdin's method, and our own script averages over energy, so counts and shares are approximate.", "A shell's centre is the mean energy of the middle 80% of its filled states, over all its element's atoms, and its marks are the means around their 10% and 90% points. Its count includes its share of the bonds, so a formally empty shell has one too.", "Energies are from the Fermi level, and states are counted down to −17 eV. A shell may have gaps between its marks, so its centre is a mean and needn't be a level. Weight in a distant band can pull a mark far out, and the centre too.", "Densities of states are of both spins, and are converged to about 5%, except beside narrow peaks and in dips. Those at the Fermi level are averaged over about 0.1 eV, so beside a steep edge they take in its tail.", "The rest of the states lies in shells that aren't named, such as most elements' outer s, or in no orbital, as between the atoms. Most metals' empty p shells aren't projected on, so their neighbours' counts and shares take in part of that weight.", "These states are calculated without spin–orbit coupling, which would split Te 5p."], "values": {"filled_shells": {"Mo 4d": {"electrons_per_atom": 5.4, "centre_eV": -2.66, "lower_mark_eV": -6.3, "upper_mark_eV": -1.0}, "Te 5s": {"electrons_per_atom": 1.8, "centre_eV": -11.51, "lower_mark_eV": -12.6, "upper_mark_eV": -7.2}, "Te 5p": {"electrons_per_atom": 4.1, "centre_eV": -3.23, "lower_mark_eV": -5.4, "upper_mark_eV": -1.1}}, "states_at_the_fermi_level_per_eV_per_atom": 0.22, "mean_states_per_eV_per_atom_in_ranges_from_the_fermi_level": {"−1.5 to 0 eV": 0.62, "−0.3 to 0 eV": 0.25, "0 to 0.3 eV": 0.25, "0 to 1.5 eV": 0.52}, "shares_at_the_fermi_level_percent": {"Te 5p": 62, "Mo 4d": 34, "Te 5s": 1, "the rest": 3}, "states_at_the_fermi_level_per_eV_per_atom_of_its_element": {"Mo 4d": 0.22, "Te 5s": 0.003, "Te 5p": 0.2}}, "structure": {"cell": {"a": 3.494, "b": 6.324, "c": 14.144}, "sites": [["Mo", "2a", 0, 0.0423, 0], ["Mo", "2a", 0, 0.5978, 0.4857], ["Te", "2a", 0, 0.2053, 0.3905], ["Te", "2a", 0, 0.3014, 0.8477], ["Te", "2a", 0, 0.6495, 0.095], ["Te", "2a", 0, 0.8554, 0.638]], "relaxed_in": "r²SCAN+rVV10", "starting_structure": "a calculated one from the Alexandria database"}, "ground_state": {"method": "r²SCAN+rVV10", "program": "our DFT code", "energy_above_hull_meV_per_atom": 15, "magnetic_order": "none"}, "notes_on_the_results": {"notes": ["Within 1.5 eV of the Fermi level the density of states, per eV and atom and averaged over about 0.1 eV, is highest (1.06) at the upper end of that range. Within 1.5 eV of the Fermi level it is lowest (0.18) at +0.05 eV.", "The remaining notes are on the crystal's structure and ground state.", "The crystal lies 15 meV per atom above another structure of this formula, a measured one (COD 9009147) in space group P6_3/mmc."]}, "run_times": {"this_property": ["Our DFT code, r²SCAN+rVV10 single point with density of states (12 atoms, 180 k-points, 1,045-point k-mesh for the density of states): 84 s on 16 vCPUs (AMD EPYC)."]}}